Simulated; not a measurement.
{"material": "amorphous SiO₂/largely crystalline HfO₂ with an oxide layer of 50% Sn and 50% Ti, at 10.9×10¹⁴ cations/cm²", "family": "thinner and thicker dipole layers between amorphous silica and largely crystalline hafnia", "design": {"dopant": "Ti", "codopant": "Sn", "share": 50, "cations": 12}, "added_cations_1e14_per_cm2": {"Sn": 5.44, "Ti": 5.44}, "method": "Learned potentials made this structure. NEP89 quenched the two films, and PET-MAD relaxed them, and then, with every mass set to 25 u, melted the middle of the stack at 5000 K, held it at 3200 K for 4.5 ps, cooled it to 1400 K in 9 ps and then to 100 K, and relaxed it. r²SCAN at 500 eV (PAW, Γ point, dipole correction) then relaxed it for up to 12 steps, towards 0.12 eV/Å. Atoms tagged 0 stayed where the potentials put them, and those tagged 2 moved as one body. The undoped stacks' and crystalline oxides' values were calculated beforehand in the DFT code, with the same PAW files. A threshold shift is the vacuum step of a blank, which is the same stack with a layer of HfO₂, less this stack's. The blank's layer has as many cations as this one. What HSE06 adds to the blank is taken from a blank with eight. No cell was tested for whether bonds still join the silica to the hafnia.", "check_against_measurements": "At this dose the method failed its check. With La, Al and Y, mean shifts from the blank were 0.37 V off, where predicting no shift gives 0.29, though the three came out in the measured order. From the stack with no layer, which wasn't the check's zero, they were 0.20 V off. The measured values were interpolated or scaled from other doses, and the other elements and quantities are unchecked at this one. No measured shift was compared for Sn. Measured with Ti alone, in other stacks: about +0.25 V for 1 nm of its oxide (Maeng et al., Applied Physics Letters 96, 082905, 2010).", "limits": "There is no silicon channel, gate metal or fixed charge, and the layer was put at the interface by hand. The potentials have no explicit long-range electrostatics. PET-MAD's energies favour large dipoles more than r²SCAN's do, so it probably exaggerates differences between layers. The slab's free faces can set its gap. The melt's height is fixed by an assumed volume for each oxide, which the added thickness mostly repeats.", "note": "This is one small glass. Its step scatters from glass to glass by 0.6 to 1.2 V, depending on the layer, so only the mean of many is a prediction. A state's shares are as the DFT code divides it among the atoms, and another division would give other shares.", "zero_of_the_shifts": "The blank only adds HfO₂ to HfO₂, which should shift nothing, yet its vacuum step lies 0.41 ± 0.05 V from that of the stack with no layer, for an unknown cause. So the zero of these shifts is unsure by about that much, and those from the blank were mostly more negative than the measured ones. This layer's mean shift is negative from the blank and positive from the stack with no layer, so the calculation doesn't show which way it moves a threshold.", "threshold_shift_of_all_cells_V": {"mean": -0.137, "standard_error": 0.065, "cells": 120, "mean_from_the_stack_with_no_layer": 0.294}, "r2SCAN": {"vacuum_step_hafnia_less_silica_eV": -1.622, "slab_gap_eV": 3.137, "highest_filled_state_shares": {"Si": 0.0, "O": 0.96, "Hf": 0.01, "Sn": 0.02, "Ti": 0.01}, "lowest_empty_state_shares": {"Si": 0.0, "O": 0.25, "Hf": 0.02, "Sn": 0.05, "Ti": 0.67}, "threshold_shift_V": 0.118, "largest_force_left_eV_per_angstrom": 0.048, "dopants": {"Sn": {"effective_coordination_number": 5.27, "oxygen_bond_angstrom": 2.05, "share_of_its_oxygens_on_Si": 0.29, "share_of_its_oxygens_on_Hf": 0.46}, "Ti": {"effective_coordination_number": 4.53, "oxygen_bond_angstrom": 1.894, "share_of_its_oxygens_on_Si": 0.09, "share_of_its_oxygens_on_Hf": 0.7}}, "Si_O_Si_bridges": 44, "oxygens_on_one_Si": 8, "O_O_bonds": 0}, "structure_from_the_learned_potentials": {"cell_angstrom": [10.5, 10.5, 30.0], "elements": "Si O Si O O O O O O Si O O Si O O O Si O O O Si O O O Si O O O O O Si O Si Si Si Si Si Si O O O O O Si Si O O O Si O O Si O Si Si O O Si O Si O O O O Si O O O O O Si O O Hf O O O O O O O O Hf Hf O Hf O O Hf O O O O O O O O O Hf Hf Hf Hf Hf Hf Hf O Hf O O O O O Hf Hf Hf Hf O O O Hf O O O Hf O O O Hf O O O O O Hf Hf O O O O Hf O Hf O O O O O Sn Sn O O Ti O O O O O Ti O O O O Ti O Ti Ti Sn O O Ti O O O O O Sn Sn O O Sn", "tags": "001010011000010001111111000001010000111000110110110101100110010001101110211221221112112121212112221212111221111211212211222211222212122112121221111111111111111111111111111111111111", "positions_angstrom": [[4.132, 8.754, 5.823], [2.688, 8.373, 5.121], [0.915, 10.441, 11.26], [7.721, 10.191, 6.184], [8.59, 8.637, 12.35], [3.812, 10.216, 6.431], [1.936, 1.716, 5.941], [3.968, 0.331, 10.373], [3.973, 8.782, 12.367], [5.612, 3.394, 6.535], [0.353, 2.418, 8.031], [10.269, 0.332, 6.537], [8.254, 7.881, 8.358], [9.303, 2.795, 10.252], [8.756, 3.938, 7.793], [3.432, 5.638, 8.241], [9.342, 2.672, 8.625], [3.661, 2.987, 10.011], [1.992, 7.125, 12.09], [5.894, 1.999, 10.613], [3.517, 7.46, 11.586], [5.84, 4.552, 10.6], [6.36, 10.092, 11.456], [1.221, 6.452, 9.714], [0.407, 1.832, 6.493], [3.043, 1.366, 8.211], [9.001, 9.326, 8.341], [4.945, 4.82, 6.112], [0.233, 7.231, 5.443], [0.678, 8.931, 10.697], [9.237, 6.753, 5.881], [3.46, 7.677, 9.949], [8.638, 3.799, 6.167], [2.546, 6.866, 8.866], [3.883, 5.871, 6.686], [1.753, 7.31, 5.968], [0.777, 7.304, 11.027], [5.208, 0.695, 11.353], [1.521, 1.101, 10.282], [9.83, 2.774, 5.666], [2.514, 5.866, 5.791], [5.71, 3.415, 8.139], [9.952, 0.58, 11.641], [5.889, 5.423, 11.988], [7.04, 8.724, 5.965], [6.012, 4.672, 13.417], [7.122, 10.292, 14.627], [8.46, 1.379, 8.147], [5.283, 3.271, 9.772], [8.005, 1.792, 12.526], [4.424, 7.41, 6.711], [8.384, 7.323, 11.442], [5.634, 8.903, 5.161], [10.083, 3.915, 14.123], [9.393, 2.15, 11.758], [9.16, 6.843, 7.504], [8.917, 5.226, 5.453], [3.008, 1.496, 9.773], [7.991, 7.489, 9.874], [3.354, 1.25, 6.642], [6.888, 8.104, 7.487], [9.875, 6.671, 11.496], [7.098, 3.296, 5.87], [4.581, 2.198, 6.131], [8.854, 0.055, 7.297], [4.526, 6.284, 11.949], [1.857, 10.408, 12.552], [1.863, 7.658, 7.588], [7.192, 6.413, 12.026], [0.547, 0.097, 19.02], [3.311, 10.034, 13.169], [8.114, 7.74, 5.218], [9.277, 1.542, 24.825], [6.96, 1.526, 19.307], [3.281, 3.315, 19.182], [6.468, 1.54, 24.875], [9.278, 5.045, 24.822], [8.203, 8.441, 21.182], [1.538, 3.291, 23.063], [4.034, 8.541, 24.826], [6.006, 3.365, 19.495], [8.21, 5.049, 21.196], [1.693, 8.715, 19.34], [0.072, 10.289, 24.451], [4.371, 2.498, 15.469], [4.448, 3.264, 20.845], [4.028, 1.547, 24.821], [2.946, 5.047, 21.108], [7.906, 1.542, 23.352], [5.51, 1.438, 20.911], [4.069, 6.79, 22.866], [3.155, 10.338, 19.506], [9.284, 8.543, 24.825], [1.06, 6.855, 19.654], [8.45, 1.448, 17.537], [4.026, 5.045, 24.826], [6.467, 5.04, 24.876], [4.063, 3.298, 22.866], [9.338, 6.961, 16.97], [5.322, 6.792, 24.451], [7.067, 8.409, 19.317], [2.657, 5.043, 23.35], [9.65, 3.305, 20.632], [9.784, 6.89, 20.757], [4.409, 6.667, 20.729], [6.788, 3.292, 23.062], [0.075, 6.792, 24.447], [0.277, 1.596, 21.012], [0.239, 10.286, 15.863], [8.178, 1.628, 21.069], [0.201, 4.995, 20.814], [9.314, 3.29, 22.868], [1.736, 4.99, 19.257], [1.883, 1.65, 19.519], [7.905, 5.042, 23.351], [4.555, 10.144, 20.878], [9.317, 10.29, 22.868], [1.219, 5.042, 24.873], [0.364, 7.213, 15.528], [9.646, 10.425, 20.833], [1.218, 1.541, 24.879], [6.475, 8.543, 24.877], [6.792, 10.291, 23.059], [5.318, 3.292, 24.449], [8.364, 3.555, 19.005], [5.578, 8.431, 20.812], [6.793, 6.793, 23.065], [5.325, 10.29, 24.45], [1.542, 10.292, 23.063], [4.068, 10.288, 22.868], [6.145, 6.468, 19.388], [9.318, 6.793, 22.865], [2.965, 1.38, 17.582], [2.661, 8.543, 23.352], [2.654, 1.542, 23.352], [2.943, 1.7, 21.248], [3.448, 6.465, 18.891], [1.544, 6.794, 23.057], [8.659, 6.923, 19.043], [0.068, 3.29, 24.452], [0.264, 8.765, 20.887], [7.91, 8.542, 23.353], [1.225, 8.54, 24.874], [3.014, 8.409, 21.12], [10.311, 3.019, 12.763], [8.11, 7.339, 15.237], [2.46, 4.368, 17.033], [7.199, 5.537, 14.789], [4.472, 6.564, 17.096], [5.196, 10.23, 16.166], [2.797, 6.874, 16.015], [6.973, 4.907, 19.835], [5.543, 1.806, 17.571], [2.82, 9.094, 17.486], [7.149, 2.864, 15.637], [5.538, 4.996, 21.224], [0.167, 8.43, 17.813], [5.826, 1.553, 15.731], [5.07, 4.664, 17.154], [5.608, 6.856, 15.334], [9.828, 3.076, 15.544], [0.286, 5.538, 17.479], [1.404, 5.573, 15.976], [2.996, 9.612, 14.684], [3.932, 3.247, 17.164], [4.144, 10.498, 17.713], [6.596, 8.654, 15.801], [8.116, 5.145, 16.645], [0.981, 4.68, 14.457], [8.521, 3.224, 16.761], [8.355, 10.202, 19.315], [5.641, 8.116, 17.615], [5.767, 10.267, 19.043], [8.836, 4.881, 13.872], [4.437, 0.736, 12.86], [9.611, 10.254, 17.49], [1.607, 8.8, 15.875], [0.663, 3.208, 19.114], [8.087, 8.845, 17.248], [7.797, 10.342, 12.759]]}, "structure_after_r2SCAN": {"cell_angstrom": [10.5, 10.5, 30.0], "elements": "Si O Si O O O O O O Si O O Si O O O Si O O O Si O O O Si O O O O O Si O Si Si Si Si Si Si O O O O O Si Si O O O Si O O Si O Si Si O O Si O Si O O O O Si O O O O O Si O O Hf O O O O O O O O Hf Hf O Hf O O Hf O O O O O O O O O Hf Hf Hf Hf Hf Hf Hf O Hf O O O O O Hf Hf Hf Hf O O O Hf O O O Hf O O O Hf O O O O O Hf Hf O O O O Hf O Hf O O O O O Sn Sn O O Ti O O O O O Ti O O O O Ti O Ti Ti Sn O O Ti O O O O O Sn Sn O O Sn", "tags": "001010011000010001111111000001010000111000110110110101100110010001101110211221221112112121212112221212111221111211212211222211222212122112121221111111111111111111111111111111111111", "positions_angstrom": [[4.132, 8.754, 5.823], [2.688, 8.373, 5.121], [1.015, 10.415, 11.248], [7.721, 10.191, 6.184], [8.675, 8.624, 12.278], [3.812, 10.216, 6.431], [1.936, 1.716, 5.941], [4.088, 0.322, 10.269], [4.126, 8.783, 12.244], [5.612, 3.394, 6.535], [0.353, 2.418, 8.031], [10.269, 0.332, 6.537], [8.254, 7.881, 8.358], [9.377, 2.835, 10.226], [8.756, 3.938, 7.793], [3.432, 5.638, 8.241], [9.342, 2.672, 8.625], [3.722, 2.978, 10.041], [2.077, 7.147, 12.09], [6.011, 2.02, 10.512], [3.6, 7.441, 11.551], [5.896, 4.58, 10.551], [6.541, 10.117, 11.262], [1.252, 6.435, 9.732], [0.407, 1.832, 6.493], [3.043, 1.366, 8.211], [9.001, 9.326, 8.341], [4.945, 4.82, 6.112], [0.233, 7.231, 5.443], [0.729, 8.914, 10.701], [9.237, 6.753, 5.881], [3.498, 7.662, 9.923], [8.638, 3.799, 6.167], [2.546, 6.866, 8.866], [3.883, 5.871, 6.686], [1.753, 7.31, 5.968], [0.835, 7.291, 11.049], [5.358, 0.692, 11.204], [1.602, 1.089, 10.29], [9.83, 2.774, 5.666], [2.514, 5.866, 5.791], [5.71, 3.415, 8.139], [10.029, 0.563, 11.607], [5.954, 5.404, 11.959], [7.04, 8.724, 5.965], [6.155, 4.581, 13.333], [7.493, 10.373, 14.41], [8.46, 1.379, 8.147], [5.329, 3.294, 9.751], [8.136, 1.882, 12.443], [4.424, 7.41, 6.711], [8.455, 7.29, 11.42], [5.634, 8.903, 5.161], [10.388, 3.928, 13.925], [9.534, 2.188, 11.7], [9.16, 6.843, 7.504], [8.917, 5.226, 5.453], [3.081, 1.493, 9.765], [8.028, 7.439, 9.865], [3.354, 1.25, 6.642], [6.888, 8.104, 7.487], [9.94, 6.635, 11.5], [7.098, 3.296, 5.87], [4.581, 2.198, 6.131], [8.854, 0.055, 7.297], [4.577, 6.245, 11.95], [2.003, 10.377, 12.505], [1.863, 7.658, 7.588], [7.26, 6.406, 12.045], [0.968, 0.155, 18.634], [3.512, 10.062, 13.037], [8.114, 7.74, 5.218], [9.785, 1.57, 24.435], [7.371, 1.486, 18.954], [3.767, 3.332, 18.775], [6.976, 1.568, 24.485], [9.786, 5.072, 24.432], [8.692, 8.462, 20.811], [2.046, 3.319, 22.673], [4.542, 8.568, 24.436], [6.5, 3.371, 19.098], [8.715, 5.08, 20.815], [2.144, 8.769, 18.997], [0.58, 10.317, 24.062], [4.815, 2.461, 15.119], [4.926, 3.275, 20.448], [4.536, 1.575, 24.431], [3.443, 5.061, 20.723], [8.414, 1.569, 22.962], [5.972, 1.445, 20.544], [4.577, 6.818, 22.476], [3.593, 10.414, 19.147], [9.792, 8.57, 24.436], [1.538, 6.901, 19.245], [8.762, 1.457, 17.196], [4.533, 5.072, 24.436], [6.975, 5.068, 24.486], [4.571, 3.326, 22.476], [9.714, 6.976, 16.604], [5.83, 6.819, 24.062], [7.532, 8.415, 18.952], [3.165, 5.07, 22.96], [10.147, 3.356, 20.268], [10.275, 6.933, 20.379], [4.913, 6.671, 20.35], [7.296, 3.319, 22.672], [0.583, 6.819, 24.057], [0.76, 1.635, 20.645], [0.567, 10.324, 15.489], [8.661, 1.659, 20.677], [0.704, 5.045, 20.453], [9.822, 3.318, 22.478], [2.218, 5.035, 18.893], [2.331, 1.703, 19.138], [8.413, 5.069, 22.962], [5.022, 10.137, 20.483], [9.825, 10.318, 22.478], [1.727, 5.07, 24.483], [0.698, 7.224, 15.151], [10.116, 10.477, 20.45], [1.726, 1.568, 24.489], [6.982, 8.57, 24.487], [7.3, 10.318, 22.67], [5.826, 3.319, 24.06], [8.887, 3.628, 18.635], [6.063, 8.431, 20.455], [7.301, 6.82, 22.675], [5.833, 10.317, 24.06], [2.05, 10.32, 22.674], [4.576, 10.316, 22.479], [6.638, 6.468, 19.04], [9.826, 6.82, 22.476], [3.3, 1.414, 17.169], [3.169, 8.57, 22.962], [3.162, 1.57, 22.962], [3.414, 1.761, 20.86], [3.951, 6.428, 18.523], [2.052, 6.821, 22.668], [9.151, 7.0, 18.676], [0.576, 3.318, 24.062], [0.74, 8.813, 20.523], [8.418, 8.569, 22.963], [1.733, 8.568, 24.485], [3.51, 8.438, 20.712], [10.591, 2.953, 12.626], [8.412, 7.284, 14.954], [2.868, 4.402, 16.674], [7.444, 5.467, 14.594], [4.852, 6.607, 16.691], [5.596, 10.229, 15.876], [3.135, 6.912, 15.701], [7.451, 4.914, 19.478], [5.879, 1.818, 17.266], [3.232, 9.088, 17.178], [7.523, 2.972, 15.425], [6.033, 4.996, 20.853], [0.614, 8.481, 17.418], [6.294, 1.565, 15.45], [5.482, 4.711, 16.644], [5.902, 6.954, 14.924], [10.237, 3.125, 15.37], [0.663, 5.557, 17.106], [1.776, 5.59, 15.633], [3.311, 9.696, 14.572], [4.349, 3.277, 16.758], [4.482, 10.549, 17.331], [6.978, 8.668, 15.476], [8.445, 5.199, 16.424], [1.287, 4.724, 14.117], [8.915, 3.305, 16.568], [8.803, 10.212, 18.956], [6.115, 8.058, 17.275], [6.219, 10.25, 18.682], [9.087, 4.816, 13.665], [4.627, 0.746, 12.708], [9.994, 10.308, 17.128], [1.896, 8.801, 15.629], [1.13, 3.265, 18.749], [8.508, 8.888, 16.881], [8.021, 10.406, 12.507]]}, "run_times": ["melt and quench of 2 cells with the learned potential PET-MAD, 64 runs (180 atoms): 2,502 to 6,397 s each on 4 vCPUs (AMD EPYC, Intel Xeon).", "r²SCAN relaxation, 127 runs (180 atoms): 124 to 801 s each on 16 vCPUs (AMD EPYC, Intel Xeon).", "HSE06 single point, 4 runs (180 atoms): 538 to 1,555 s each on 16 vCPUs (AMD EPYC, Intel Xeon)."]}